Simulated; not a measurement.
{"formula": "Sr4Bi2O", "space_group": "I4mm", "property": "second-order optical susceptibility", "method": {"name": "r²SCAN perturbation theory to third order, for the electrons at low frequency with the ions held, on the structure from r²SCAN+rVV10", "program": "The DFT code, with our own scripts for the figures over directions", "known_error": "In our tests on CdTe, ZnGeP₂, GaAs and ZnO, whose gaps in r²SCAN are under 1.5 eV, the largest entries were 1.2, 1.2, 1.35 and 3.2 times those measured with infrared light (ZnO's by Zu et al., arXiv:2304.14532), and a smaller entry was far rougher."}, "notes": ["The response has local fields but no excitons, and keeps r²SCAN's own gap, which is about 1.3 eV on its k-mesh, though a mesh can miss the band edges.", "d is half of χ⁽²⁾, in Voigt's notation with x, y and z along a, b and c. Symmetry, and Kleinman's at low frequency, gives the entries that aren't listed, and all change sign in the inverted crystal.", "A powder's d is Kurtz and Perry's root mean square over orientations, which ignores phase matching. The largest d is a size, without its sign.", "Miller's ratio is the powder's d over the cube of the mean linear susceptibility.", "If spin–orbit coupling, which this response leaves out, makes the real gap narrower than r²SCAN's is without it, the electrons' response is probably larger.", "Where a cation has a lone pair, as Pb, Bi and Sn can, r²SCAN can greatly overstate the polar distortion, as it did in PbTiO₃ and Sn₂P₂S₆.", "The tests that give the known error had no compound of Bi.", "The remaining notes are on the crystal's structure and ground state.", "Without spin–orbit coupling, the gap in r²SCAN+rVV10 of a compound of Pb, Bi or Po can be far wider than the real one, as it is in PbTe and Bi₂Te₃.", "With spin–orbit coupling a gap in r²SCAN+rVV10 is usually too narrow, so it needn't be nearer the real one than the gap without."], "structure": {"cell": {"a": 4.995, "c": 17.521}, "sites": [["Sr", "2a", 0, 0, 0], ["Sr", "2a", 0, 0, 0.3353], ["Sr", "4b", 0, 0.5, 0.1631], ["Bi", "2a", 0, 0, 0.5253], ["Bi", "2a", 0, 0, 0.8028], ["O", "2a", 0, 0, 0.1549]], "relaxed_in": "r²SCAN+rVV10", "starting_structure": "a calculated one from the Materials Project"}, "values": {"powder_d_pm_per_V": 8.32, "largest_d_with_pump_and_harmonic_polarised_alike_pm_per_V": 9.27, "light_polarised_for_that_d": "at θ = 59° from z, at any φ", "d_pm_per_V": {"d31": -8.88, "d33": 5.99}, "refractive_indices_for_light_polarised": {"across c": 2.882, "along c": 2.773}, "miller_ratio_pm_per_V": 0.023}, "ground_state": {"method": "r²SCAN+rVV10", "program": "dft", "energy_above_hull_meV_per_atom": 0, "magnetic_order": "none"}, "run_times": {"this_property": ["r²SCAN DFPT Raman tensors and χ⁽²⁾ with their ground state (7 atoms, 5×5×5 k-mesh, 14×14×14 k-mesh for the density and further k-points of its own for the field's response): 7.2 min on 16 vCPUs (AMD EPYC)."]}}